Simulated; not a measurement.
{"formula": "MgV4AlC2", "space_group": "P-6m2", "property": "optical response and colour of a metal", "method": {"name": "r²SCAN", "program": "dft", "known_error": "In our tests on 21 metals, its reflectance near 633 nm missed the measured one by 4 percentage points in the median, but by 19 to 28 in copper, TiN and AuAl₂, and in an earlier test by 38 in VN."}, "notes": ["The spectrum is that of independent particles, without local fields or spin–orbit coupling. The free electrons' damping isn't calculated, but taken as 0.1 eV. The transitions between bands are smeared by 0.1 eV, and their lifetimes, which would smooth peaks and dips, are left out.", "A reflectance is a flat surface's at normal incidence, and the colour is that of its mirror reflection in daylight. They and ε are means over polarisations. The film is free-standing and has that mean ε, and the sunlight is AM1.5G. The sphere is far smaller than the wavelength, and a value for a range is a mean over photon energy.", "The lowest plasmon is taken as the first energy at which ε₁ rises through zero with an ε₂ under 2, or under 5 if that zero is sharp. The strongest peak of energy loss can lie far higher. Over 8 eV ε₁ often grazes zero, so the plasmon can be many eV wide, and another zero could have counted. Its energy hasn't been tested against measurement."], "values": {"unscreened_plasma_energy_of_free_electrons_eV": 2.87, "least_unscreened_plasma_energy_over_polarisations_eV": 1.86, "polarisation_of_plasmon_and_onset": "across c", "lowest_plasmon_eV": 13.19, "interband_onset_eV": null, "reflectance_percent": {"450 nm": 46, "550 nm": 50, "633 nm": 48, "650 nm": 48}, "permittivity_at_633_nm": {"ε1": 4.2, "ε2": 18}, "interband_ε2": {"0.5 eV": 62, "0.75 eV": 47, "1 eV": 35, "1.25 eV": 23, "1.5 eV": 16, "2 eV": 18, "3 eV": 14, "5 eV": 13}, "colour_CIELAB": {"L*": 76, "a*": -1, "b*": 3, "C*": 3}, "sunlight_absorbed_by_an_opaque_piece_percent": 47, "daylight_through_a_10_nm_film_percent": 25, "width_of_hyperbolic_range_eV": 0.0, "absorption_of_a_small_sphere_in_water_um2_per_um3": {"400 to 700 nm": 14, "700 to 1350 nm": 6.0}, "mean_interband_ε2_from_800_to_2500_nm": 35}, "structure": {"cell": {"a": 2.918, "c": 13.565}, "sites": [["Mg", "1a", 0, 0, 0], ["V", "2g", 0, 0, 0.3412], ["V", "2h", "1/3", "2/3", 0.1798], ["Al", "1d", "1/3", "2/3", 0.5], ["C", "2i", "2/3", "1/3", 0.2583]], "relaxed_in": "r²SCAN", "starting_structure": "a calculated one from the Open Quantum Materials Database"}, "ground_state": {"method": "r²SCAN", "program": "dft", "energy_above_hull_meV_per_atom": 70, "magnetic_order": "none"}, "notes_on_the_results": {"notes": ["The free electrons' plasma energy is 2.87 eV (3.3 across c and 1.9 along c). The plasmon is given for light polarised across c, where the crystal conducts best. That polarisation's ε₁ first rises through zero at 0.54 eV, but with an ε₂ of 63 that is too damped to count as a plasmon. The lowest zero that is sharp, or has little loss, is the plasmon at 13.19 eV.", "Up to 8 eV, the mean ε₂ of the transitions between bands has a local peak of 15 at 4.2 eV. For light polarised across c, the ε₂ of the transitions between bands is already over 1 at 0.3 eV, the lowest energy that is looked at, so no onset is given. A clear window, in which it stays under 1 just above the plasmon, is looked for only where the plasmon lies under 5 eV.", "At 633 nm, by axis, ε is 6.8 + 14i across c and −1.1 + 28i along c. Depending on the polarisation, it reflects 42% across c and 60% along c, a contrast of 18 points.", "Between 0.5 and 5 eV, a small sphere of it in water absorbs with its most prominent peak at 3.72 eV, where its cross-section for each volume is 30 μm² per μm³ and ε is 1.6 + 8.5i. By 5 eV that cross-section has risen further, to 38. The sphere's plasmon needs ε₁ near −3.5 and a small ε₂.", "From 0.88 eV to 1.53 eV, ε₁ is negative for one polarisation and positive for another, and that is the widest of several such stretches. But to count as hyperbolic it has to be larger in size than ε₂ in both, and no such range is 0.05 eV wide. Within that stretch it comes nearest at 1.08 eV, where ε is −12 + 32i across c and 8.2 + 25i along c."]}, "run_times": {"this_property": ["r²SCAN single point with independent-particle optics (8 atoms, 900 k-points, 91 bands, k·p interpolation between the k-points): 63 s on 4 vCPUs (AMD EPYC)."]}}